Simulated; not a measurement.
{"film": "Ir", "face": "Ir(111)", "precursor": "Ir(MeCp)(chd)", "co_reactants": ["chd"], "abbreviations": {"MeCpH": "1-methylcyclopentadiene, C6H8", "MeCp": "methylcyclopentadienyl, C6H7", "chd": "1,3-cyclohexadiene, C6H8", "C6H6": "benzene, C6H6"}, "about": "A calculated cycle of thermal atomic layer deposition (ALD), in growth on one face of the film itself, so it says nothing of nucleation on another material. Its values are calculated, and use a measurement only where they say so. The precursor and the process may never have been tried, and volatility wasn't calculated. * marks an adsorbed species, (g) a gas and (s) a solid. Formulas show which atoms are joined, and no multiple bonds.", "caveat": "In rev-vdW-DF2's tests of this slab with Cl, CO and an adatom, a finer k-mesh than the energies' moved an energy of adsorption by up to 0.02 eV (1.0%), a wider cell (where the site was the same) by 0.05 eV (2.3%), and more held layers by 0.06 eV (2.9%), where the percentages are of those energies' mean size.", "series": ["Thermal ALD on Ir(111) with chd, in which the metal's precursor changes", "Thermal ALD on Ir(111) from Ir(MeCp)(chd), in which the co-reactant changes", "Thermal ALD from Ir(MeCp)(chd) and chd, in which the film or its face changes"], "conditions": "Ir(MeCp)(chd) at 10 Pa for 2 s, then chd at 100 Pa for 10 s, each followed by 5 s in vacuum.", "method": {"slab": "The slab was cut from the crystal at rev-vdW-DF2's lattice (a = 3.859 Å), and is 11.1 Å thick, with its lowest 67% of atoms held.", "dft": "Plane-wave PAW DFT in our DFT code. Each adsorbed fragment and each step was calculated alone on a slab about 11 to 14 Å wide. Learned potentials proposed poses and paths, and rev-vdW-DF2 gave the structures and the adsorbates' harmonic vibrations. r²SCAN+rVV10, optB88-vdW and RPBE are single points on those. optB88-vdW is close kin to rev-vdW-DF2, so their agreement shows little. RPBE has no dispersion, and can leave a molecule unbound on those structures, which acts as a false barrier to its landing, so its kinetics means little for bulky precursors.", "network": "The steps were listed by rule: the loss of each ligand, the scissions of small fragments, chosen transfers of H and of ligands, and the ways to volatile products. A step outside that list may be faster. A metal complex or silane that any of our cycles doses is taken only in the pose in which it lands, even where a step makes it on the face. Some have a form that is lower by 0.2 to about 2 eV, so such a step can be far too slow. A larger ligand breaks down only by the one or two routes that a rough search with the learned potential PET-MAD found easiest, and takes H in one order. That choice matters: for one Ru precursor, adding other cycles' carbon fragments cut the growth 7 to 600 times, and the precursor's own deposition thousands of times.", "rates": "Harmonic transition-state theory, on the adsorbates' own modes less a saddle's lowest, with those under 50 cm⁻¹ raised to that, and ideal gases with their full entropy. There's no tunnelling, and equivalent paths count once. Diffusion and a molecule's landing in its adsorbed state are assumed to have no barrier. An atom joins or leaves a solid, with no barrier, as a bare adatom. On a flat face a lone one usually lies well above the solid, so the last ligand may leave more easily at a real step or island. A metal atom can also do so with one of the face's O, as at a kink, and in a further run with one halogen. Either can give etching, which may or may not be real. Where DFT's layers of a compound film's own elements, or of Al or Zn, gather into islands, atoms also pass straight between those and the solids, which can speed etching as well as growth, though a step's values are a lone adatom's. Other atoms first have to leave theirs.", "simulation": "Our own mean-field rate equations, with 15 sites a nm² and nothing fitted to measurements, ran from the clean face for up to 100 cycles. Residues can go on building up for thousands, so even a growth that isn't marked as still changing may later fall, or stop. By-products never return, one with a metal, Si or B but no C or H leaves no faster than its vapour pressure in that functional allows (where it isn't also a reactant, and the calculated solids and 100 Pa of O2 can make it up; RPBE's is often many powers of ten above the others', and can give false etching), and the face keeps its structure. In a cycle, residues stay on top and block the face, and a solid that their chemical potentials favour is only noted. The precursor was also run by itself, on the steps that all its cycles on this face share, and once more with its metal's carbides, nitrides, oxides and phosphides free to grow and one atomic layer of the film within reach. Any carbon of its own can also become graphite, with no barrier, in a third such run, and in no other. In those three its own O, and its N except on a nitride, are crowded as its other fragments are. No other solid has a surface of its own, so the model can miss the growth of an oxide that ends a real window. The cycles ended sooner only where they repeated exactly, or were very slow to integrate. Any others are marked as still changing if their deposit varied by over 5% plus 0.005 atoms a nm² in the last 30, unless they swing. A swing's mean can depend on the time steps. Bare foreign adatoms that are under 1e-20 a site name no solid, unless the face also holds islands of them, or bare carbon chains.", "crowding": "A fragment's binding weakens as in DFT's layers of it, or of one with the same two or more atoms other than H, and steeply beyond the densest, which a small cell can make too sharp for a large ligand. Any other, and NH3, is raised by the layer's spreading pressure times its van der Waals footprint, and if it's volatile by at most its binding. Any attraction in DFT's layers is left out, unless single atoms gather into islands. A gas with a calculated vapour pressure counts as volatile above 1e-4 Pa, a sharp switch that can itself start or stop the growth. Only this cycle's own layers lend their curves, so another cycle on this face may crowd the same fragment differently. A molecule that may lie on top of the layer takes almost no room, so one that evaporates slowly can pile up past a layer. A metal complex's saddle is raised as its reactants are, and any other by the mean of its two sides. There are no hydrogen bonds between unlike species, so NH3 and H2O are hindered too much. In 5678 of our rev-vdW-DF2 calculations of a fragment or a saddle in a layer of another, made after this rule was chosen, the mean rise was 0.52 eV, and 0.80 eV by this rule, whose mean error was 0.50 eV (77% of the rises' mean size). 40% of those layers were of O, CO, Cl or F, and 75% on pure metals. A full layer can jam, since a step's products need their whole size in it, which can give a false lack of growth. Growth can be very sensitive to those sizes: making one residue 7% smaller cut one cycle's a hundredfold, and giving fragments that differ only in H their own sizes, in place of one, moved some onsets by over 200 K, in several functionals alike. The model also assumes that H crowds only H, that bare metal atoms crowd only each other, that a co-reactant's own O, N, halogen, Si, B, Al or Zn species crowd only each other (but for O beside a halide or oxide precursor), and that all the rest crowd each other. In DFT's layers those groups do crowd each other. The assumption stands in for a real layer's defects and for reactions on top of it, so the groups' amounts can add up to more than a real face holds. One further run has a single group. Where a layer was calculated in two cells, and its lone fragment binds more strongly in the wider one than in the narrower, that gain counts as part of the crowding here, also for the fragments that take its curve, and so isn't in the printed steps."}, "checks_against_measurements": ["This model missed our pass mark against published processes (70% of each outcome right, and temperatures within 50 K, better than guessing their median and 75% in order). So did an earlier version, whose cases guided its changes. It ran at its own doses, on flat faces, and is fitted to no case, but wasn't built blind to any. Growth counted, self-limited or not, at any temperature that the paper tried, unless one foreign solid stayed favoured. The figures are rev-vdW-DF2's. Its new cases are too few for a pass. Of 6 processes that grew the metal, it grew it in 3, but all of those are just old cases with one more dose. In 6 that grew an oxide or a nitride, it grew no metal, but nothing else either. For 7 precursors, its temperatures of decomposition were a mean 219 K from the published ones (42% of the absolute temperature; +162 K with its sign), or 120 K (23%; +40 K) if their carbon can become graphite, against 85 K for guessing their median. Many of the published ones are only upper bounds, and one is disputed. On the old cases, which are no test of the changes, it grew the metal in 19 of the 24 that did (RPBE in 4, and rev-vdW-DF2 in 2 if every adsorbate crowds every other), and wrongly in 3 of the 11 that didn't. It was off by 78 K (16%; +58 K) in 18 lowest reported temperatures of growth, against 47 K for guessing, and by 267 K (50%; +255 K) in 8 of decomposition, or 126 K (24%; +37 K) with graphite, against 86 K. Temperatures outside 50 to 650 °C count as those ends, and without graphite 9 of the 15 precursors didn't decompose below 650 °C. Most of the processes that grew the metal burn the ligands of Ru, Rh or Ir, and none confirms the model's growth from a chloride, or of a silicide or an aluminide.", "Against the tabulated enthalpies of 26 whole reactions of 12 precursors (halides, carbonyls and RuO₄), for each molecule of precursor, the mean absolute error was 1.57 eV (47% of the mean size) in rev-vdW-DF2, 1.59 (47%) in r²SCAN+rVV10, 1.94 (57%) in optB88-vdW and 1.76 (52%) in RPBE. Every one was too far uphill in every method, so the methods' spread doesn't show this error. VASP repeated three of them in all but RPBE, and was a further 0.05 to 0.36 eV uphill (2% to 13% of the error). In rev-vdW-DF2, 93 differences between them of over 0.3 eV (5.1 on average) were 15% off, and 95% had the right sign. So rev-vdW-DF2 missed our pass mark (0.5 eV and 15%). For 3 that burn two precursors' ligands, the mean absolute error was 5.53 eV (8.9% of the mean size) in rev-vdW-DF2, 4.46 (7.1%) in r²SCAN+rVV10, 5.67 (9.1%) in optB88-vdW and 4.88 (7.8%) in RPBE. So rev-vdW-DF2 missed our pass mark (the same).", "Against 15 barriers of small molecules on Ru, Rh, Ir and NiAl, derived from measurements (three are those of functionals that match molecular beams, one of them RPBE), the mean absolute error was 0.41 eV (46% of the mean size) in rev-vdW-DF2, 0.50 (55%) in r²SCAN+rVV10, 0.35 (39%) in optB88-vdW and 0.16 (18%) in RPBE. On average rev-vdW-DF2 put the 7 from the gas 0.56 eV (77%) too low, the 5 splittings on the surface 0.29 eV (31%) too low and the 3 recombinations 0.28 eV (22%) too high. In rev-vdW-DF2, 29 differences between them of over 0.2 eV (0.87 on average) were 58% off, and 86% had the right sign. So rev-vdW-DF2 missed our pass mark (0.2 eV and 25%, with differences under 50% off and 85% right in sign). RPBE met it. Trends between faces are barely tested. No measured case had a halogen, a precursor or a large ligand, or was on Mo or a silicide.", "Against 9 binding energies of H, O and small molecules on Ru, Rh and Ir, derived from measurements, the mean absolute error was 0.33 eV (29% of the mean size) in rev-vdW-DF2, 0.49 (43%) in r²SCAN+rVV10, 0.33 (29%) in optB88-vdW and 0.29 (25%) in RPBE. In rev-vdW-DF2, all of them were too strong. RPBE's error is mostly that of NH₃ and two alkanes, which it binds too weakly or not at all. In rev-vdW-DF2, 7 differences between them of over 0.2 eV (0.61 on average) were 25% off, and 100% had the right sign. So rev-vdW-DF2 missed our pass mark (0.2 eV and 25%, with differences under 50% off and 85% right in sign). Trends between faces are barely tested. No measured case had a halogen, a precursor or a large ligand, or was on Mo or a compound."], "this_network": {"fragments": 63, "steps": {"with a saddle": 76, "with an estimated top": 4}, "layers": 8}, "how_steps_are_given": "Each functional's list is the reaction energy and the barrier (electronic, in eV), and log10 of the rate constant per second at 200, 300 and 400 °C. All are for the bare face, and count from reactants that lie apart, so crowding changes them. A rate is the constant times each reactant's coverage, and a landing's is for one site at its dose's pressure. The bonds and the prefactor are rev-vdW-DF2's, and the prefactor goes with the electronic barrier at 300 °C. The lists of fastest steps rank only scissions, chosen transfers and desorption, and not additions or most other reverse steps, which may be faster.", "cycle": {"simulation": "rev-vdW-DF2's at 400 °C", "outcome": "no growth of Ir, with solid C favoured", "route": "A closed route for one unit of film, which doesn't run at any useful rate. It's pieced together from the commonest steps in any of that simulation's cycles, with a preference for taking up a co-reactant and for ordinary by-products.", "net": {"reaction": "Ir(MeCp)(chd)(g) + 3/16 chd(g) → Ir(s) + cyclo[C(CH2)CHCHCHCH](g) + C6H6(g) + 9/8 CH4(g)", "electronic energy, and free energy at 200, 300 and 400 °C with each gas at 1 bar, in eV": {"rev-vdW-DF2": [-0.6, -2.19, -2.49, -2.79], "r²SCAN+rVV10": [-0.48, -2.07, -2.37, -2.67], "optB88-vdW": [-0.76, -2.35, -2.65, -2.95], "RPBE": [-0.95, -2.54, -2.84, -3.14]}, "agreement": "The functionals agree on the sign at 300 °C, where they differ by up to 0.47 eV, or 18% of its mean size.", "by_other_methods": {"about": "Enthalpy at 298 K, partly from measurement. The gases and the solid's free atoms are in each method, in Gaussians, with rev-vdW-DF2's vibrations. The atoms condense by their elements' measured enthalpies of sublimation (CRC Handbook, 2000), and a compound forms from its elements in rev-vdW-DF2. It has no spin–orbit coupling, whose lowering of a heavy atom would put deposition further downhill. No rate or simulation uses it. Against the tabulated enthalpies of 12 reductions of gaseous halides and oxides by H₂, the mean absolute error was 0.46 eV (20% of the mean size) in ωB97M-V, 0.55 (23%) in ωB97M(2) and 0.35 (15%) in CCSD(T). So ωB97M-V missed our pass mark (0.5 eV and 15%). On the 26 reactions by which the slabs' methods were checked, the mean absolute error was 0.72 eV (21% of the mean size) in ωB97M-V, 0.85 (25%) in ωB97M(2) and 0.32 (9.4%) in CCSD(T). On the 3 that burn ligands, the mean absolute error was 1.68 eV (2.7% of the mean size) in ωB97M-V, 1.68 (2.7%) in ωB97M(2) and 0.32 (2.1%) in CCSD(T) (on the 1 that gave a value). No scored case had Rh or Ir.", "enthalpy_at_25_°C_eV": {"CCSD(T)": -0.03, "ωB97M-V": -0.24, "ωB97M(2)": 0.6}}}, "doses": [{"dose": "Ir(MeCp)(chd)", "sum": "Ir(MeCp)(chd)(g) + 3 C* → Ir(s) + cyclo[C(CH2)CHCHCHCH](g) + C6H6(g) + 3 CH*", "steps": [{"step": "Ir(MeCp)(chd)(g) → Ir(MeCp)(chd)*", "rev-vdW-DF2": [-1.18, 0.0, 3.6, 3.6, 3.6], "r²SCAN+rVV10": [-1.57, 0.0, 3.6, 3.6, 3.6], "optB88-vdW": [-1.26, 0.0, 3.6, 3.6, 3.6], "RPBE": [0.53, 0.53, -7.6, -6.5, -5.7]}, {"step": "Ir(MeCp)(chd)* → Ir(cyclo[CH2CHCHCHCHCH])(MeCp)* + H*", "rev-vdW-DF2": [-2.83, 0.49, 8.9, 9.8, 10.4], "r²SCAN+rVV10": [-3.16, 0.63, 7.4, 8.5, 9.3], "optB88-vdW": [-2.6, 0.49, 9.0, 9.8, 10.4], "RPBE": [-1.2, 0.03, 13.0, 13.1, 13.1], "bonds_at_the_saddle": "C–H 1.60 Å", "log10_prefactor": 14.1}, {"step": "Ir(cyclo[CH2CHCHCHCHCH])(MeCp)* → Ir(MeCp)* + cyclo[CH2CHCHCHCHCH]*", "rev-vdW-DF2": [-0.78, 0.68, 6.1, 7.5, 8.5], "r²SCAN+rVV10": [-0.84, 0.73, 5.6, 7.1, 8.2], "optB88-vdW": [-0.82, 0.63, 6.7, 8.0, 8.9], "RPBE": [-1.55, 0.23, 10.9, 11.5, 11.9], "bonds_at_the_saddle": "Ir–C 2.55 Å", "log10_prefactor": 13.5}, {"step": "Ir(MeCp)* → Ir(cyclo[C(CH2)CHCHCHCH])* + H*", "rev-vdW-DF2": [0.12, 0.96, 3.4, 4.9, 6.0], "r²SCAN+rVV10": [0.01, 1.03, 2.7, 4.4, 5.5], "optB88-vdW": [0.18, 0.98, 3.2, 4.8, 5.9], "RPBE": [0.49, 1.1, 1.9, 3.7, 5.0], "bonds_at_the_saddle": "C–H 1.94 Å", "log10_prefactor": 13.4}, {"step": "Ir(cyclo[C(CH2)CHCHCHCH])* → Ir* + cyclo[C(CH2)CHCHCHCH]*", "rev-vdW-DF2": [0.07, 1.01, 1.9, 3.5, 4.7], "r²SCAN+rVV10": [0.05, 1.06, 1.4, 3.1, 4.4], "optB88-vdW": [0.14, 1.14, 0.5, 2.4, 3.8], "RPBE": [0.63, 1.66, -5.0, -2.1, -0.1], "bonds_at_the_saddle": "Ir–C 2.20 Å", "log10_prefactor": 12.5}, {"step": "cyclo[CH2CHCHCHCHCH]* → C6H6* + H*", "rev-vdW-DF2": [-0.47, 0.44, 9.3, 9.9, 10.4], "r²SCAN+rVV10": [-0.54, 0.41, 9.6, 10.2, 10.6], "optB88-vdW": [-0.41, 0.54, 8.2, 9.0, 9.6], "RPBE": [-0.35, 0.55, 8.1, 9.0, 9.6], "bonds_at_the_saddle": "C–H 1.50 Å", "log10_prefactor": 13.8}, {"step": "cyclo[C(CH2)CHCHCHCH]* → cyclo[C(CH2)CHCHCHCH](g)", "rev-vdW-DF2": [3.74, 3.74, -20.2, -13.3, -8.6], "r²SCAN+rVV10": [4.3, 4.3, -26.1, -18.3, -12.7], "optB88-vdW": [3.51, 3.51, -17.8, -11.4, -6.9], "RPBE": [1.94, 1.94, -1.1, 2.4, 4.9], "log10_prefactor": 19.5}, {"step": "C6H6* → C6H6(g)", "rev-vdW-DF2": [2.29, 2.29, -6.0, -1.8, 1.1], "r²SCAN+rVV10": [2.73, 2.73, -10.8, -5.8, -2.3], "optB88-vdW": [2.04, 2.04, -3.4, 0.3, 2.9], "RPBE": [0.5, 0.5, 13.0, 13.1, 13.1], "log10_prefactor": 18.3}, {"step": "C* + H* → CH*", "times": "3", "rev-vdW-DF2": [-0.47, 0.63, 6.5, 7.6, 8.4], "r²SCAN+rVV10": [-0.37, 0.68, 6.0, 7.2, 8.1], "optB88-vdW": [-0.5, 0.66, 6.2, 7.3, 8.2], "RPBE": [-0.54, 0.62, 6.6, 7.7, 8.5], "bonds_at_the_saddle": "C–H 1.53 Å", "log10_prefactor": 13.2}, {"step": "Ir* → Ir(s)", "reaction_energy_eV": {"rev-vdW-DF2": -1.83, "r²SCAN+rVV10": -1.93, "optB88-vdW": -1.73, "RPBE": -1.72}}]}, {"dose": "chd", "sum": "3/16 chd(g) + 3 CH* → 9/8 CH4(g) + 3 C*", "steps": [{"step": "chd(g) → chd*", "times": "3/16", "rev-vdW-DF2": [-2.53, 0.0, 5.0, 4.9, 4.9], "r²SCAN+rVV10": [-2.96, 0.0, 5.0, 4.9, 4.9], "optB88-vdW": [-2.38, 0.0, 5.0, 4.9, 4.9], "RPBE": [-0.81, 0.0, 5.0, 4.9, 4.9]}, {"step": "chd* → cyclo[CH2CHCHCHCHCH]* + H*", "times": "3/16", "rev-vdW-DF2": [-0.48, 0.44, 9.2, 9.8, 10.3], "r²SCAN+rVV10": [-0.6, 0.4, 9.6, 10.2, 10.6], "optB88-vdW": [-0.42, 0.53, 8.2, 9.0, 9.6], "RPBE": [-0.35, 0.56, 7.9, 8.8, 9.4], "bonds_at_the_saddle": "C–H 1.48 Å", "log10_prefactor": 13.7}, {"step": "cyclo[CH2CHCHCHCHCH]* → C6H6* + H*", "times": "3/16", "values": "as above"}, {"step": "C6H6* → cyclo[CCHCHCHCHCH]* + H*", "times": "3/16", "rev-vdW-DF2": [0.56, 1.2, 2.2, 4.2, 5.7], "r²SCAN+rVV10": [0.47, 1.16, 2.6, 4.5, 5.9], "optB88-vdW": [0.62, 1.29, 1.2, 3.4, 4.9], "RPBE": [0.6, 1.26, 1.6, 3.7, 5.2], "bonds_at_the_saddle": "C–H 1.58 Å", "log10_prefactor": 14.7}, {"step": "cyclo[CCHCHCHCHCH]* → cyclo[CCCHCHCHCH]* + H*", "times": "3/16", "rev-vdW-DF2": [0.26, 1.01, 3.8, 5.6, 6.9], "r²SCAN+rVV10": [0.37, 1.17, 2.1, 4.2, 5.7], "optB88-vdW": [0.09, 0.84, 5.6, 7.1, 8.1], "RPBE": [-0.25, 0.51, 9.1, 10.0, 10.7], "bonds_at_the_saddle": "C–H 1.23 Å", "log10_prefactor": 14.5}, {"step": "cyclo[CCCHCHCHCH]* → CCHCHCHCHC*", "times": "3/16", "rev-vdW-DF2": [-0.6, 1.0, 3.3, 5.1, 6.3], "r²SCAN+rVV10": [-0.85, 1.04, 2.9, 4.7, 6.0], "optB88-vdW": [-0.36, 1.08, 2.5, 4.4, 5.7], "RPBE": [-0.09, 1.03, 3.0, 4.8, 6.1], "bonds_at_the_saddle": "C–C 1.85 Å", "log10_prefactor": 13.9}, {"step": "CCHCHCHCHC* → CCHCHCHCC* + H*", "times": "3/16", "rev-vdW-DF2": [0.47, 1.58, -1.3, 1.4, 3.4], "r²SCAN+rVV10": [0.55, 1.74, -3.0, 0.0, 2.2], "optB88-vdW": [0.34, 1.5, -0.5, 2.1, 4.0], "RPBE": [0.12, 1.29, 1.7, 4.0, 5.5], "bonds_at_the_saddle": "C–H 1.41 Å", "log10_prefactor": 15.3}, {"step": "CCHCHCHCC* → CCHCHCHC* + C*", "times": "3/16", "rev-vdW-DF2": [-0.56, 0.9, 4.0, 5.6, 6.7], "r²SCAN+rVV10": [-0.75, 0.92, 3.8, 5.4, 6.6], "optB88-vdW": [-0.4, 1.0, 3.0, 4.8, 6.0], "RPBE": [-0.23, 1.04, 2.5, 4.4, 5.7], "bonds_at_the_saddle": "C–C 1.92 Å", "log10_prefactor": 13.5}, {"step": "CCHCHCHC* → CHCHCHC* + C*", "times": "3/16", "rev-vdW-DF2": [0.59, 1.66, -4.9, -1.9, 0.2], "r²SCAN+rVV10": [0.45, 1.64, -4.8, -1.8, 0.3], "optB88-vdW": [0.71, 1.67, -5.1, -2.1, 0.1], "RPBE": [0.73, 1.72, -5.6, -2.5, -0.3], "bonds_at_the_saddle": "C–C 2.58 Å", "log10_prefactor": 12.6}, {"step": "CHCHCHC* → CHCHC* + CH*", "times": "3/16", "rev-vdW-DF2": [-0.22, 0.89, 4.4, 6.0, 7.1], "r²SCAN+rVV10": [-0.3, 0.92, 4.0, 5.7, 6.8], "optB88-vdW": [-0.18, 0.94, 3.8, 5.5, 6.7], "RPBE": [-0.19, 0.93, 3.9, 5.6, 6.7], "bonds_at_the_saddle": "C–C 1.95 Å", "log10_prefactor": 13.7}, {"step": "CHCHC* → CHC* + CH*", "times": "3/16", "rev-vdW-DF2": [0.0, 1.27, 0.6, 2.9, 4.5], "r²SCAN+rVV10": [-0.08, 1.32, 0.2, 2.5, 4.1], "optB88-vdW": [0.05, 1.3, 0.4, 2.7, 4.3], "RPBE": [0.01, 1.29, 0.5, 2.8, 4.4], "bonds_at_the_saddle": "C–C 2.00 Å", "log10_prefactor": 14.1}, {"step": "CHC* + H* → C2H2*", "times": "3/16", "rev-vdW-DF2": [-0.56, 0.78, 5.0, 6.4, 7.4], "r²SCAN+rVV10": [-0.46, 0.82, 4.5, 6.0, 7.1], "optB88-vdW": [-0.61, 0.83, 4.4, 5.9, 7.0], "RPBE": [-0.61, 0.81, 4.7, 6.1, 7.1], "bonds_at_the_saddle": "C–H 1.48 Å", "log10_prefactor": 13.2}, {"step": "C2H2* → 2 CH*", "times": "3/16", "rev-vdW-DF2": [-0.63, 0.63, 6.7, 7.7, 8.5], "r²SCAN+rVV10": [-0.71, 0.61, 6.9, 7.9, 8.7], "optB88-vdW": [-0.56, 0.67, 6.2, 7.4, 8.2], "RPBE": [-0.58, 0.66, 6.4, 7.5, 8.3], "bonds_at_the_saddle": "C–C 2.33 Å", "log10_prefactor": 13.3}, {"step": "CH* → C* + H*", "times": "21/8", "rev-vdW-DF2": [0.47, 1.1, 2.6, 4.5, 5.8], "r²SCAN+rVV10": [0.37, 1.05, 3.2, 4.9, 6.2], "optB88-vdW": [0.5, 1.17, 1.9, 3.9, 5.3], "RPBE": [0.54, 1.17, 1.9, 3.9, 5.3], "bonds_at_the_saddle": "C–H 1.53 Å", "log10_prefactor": 14.2}, {"step": "CH* + H* → CH2*", "times": "9/8", "rev-vdW-DF2": [0.74, 0.82, 3.5, 5.1, 6.3], "r²SCAN+rVV10": [0.85, 0.91, 2.5, 4.3, 5.6], "optB88-vdW": [0.67, 0.78, 3.9, 5.5, 6.5], "RPBE": [0.67, 0.77, 4.0, 5.5, 6.6], "bonds_at_the_saddle": "C–H 1.13 Å", "log10_prefactor": 12.3}, {"step": "CH2* + H* → CH3*", "times": "9/8", "rev-vdW-DF2": [0.09, 0.4, 8.4, 9.2, 9.7], "r²SCAN+rVV10": [0.17, 0.41, 8.4, 9.1, 9.7], "optB88-vdW": [0.0, 0.43, 8.1, 8.9, 9.5], "RPBE": [-0.06, 0.39, 8.6, 9.3, 9.8], "bonds_at_the_saddle": "C–H 1.51 Å", "log10_prefactor": 12.7}, {"step": "CH3* + H* → CH4*", "times": "9/8", "rev-vdW-DF2": [0.13, 0.71, 5.5, 6.8, 7.7], "r²SCAN+rVV10": [0.25, 0.75, 5.1, 6.5, 7.4], "optB88-vdW": [0.08, 0.77, 4.9, 6.3, 7.3], "RPBE": [-0.22, 0.69, 5.7, 7.0, 7.9], "bonds_at_the_saddle": "C–H 1.51 Å", "log10_prefactor": 13.0}, {"step": "CH4* → CH4(g)", "times": "9/8", "rev-vdW-DF2": [0.14, 0.14, 11.4, 11.5, 11.5], "r²SCAN+rVV10": [0.19, 0.19, 10.9, 11.0, 11.1], "optB88-vdW": [0.18, 0.18, 11.0, 11.1, 11.2], "RPBE": [-0.09, 0.0, 13.0, 13.1, 13.1], "log10_prefactor": 12.7}]}]}, "competing_reactions": {"fastest_steps_of_each_reactant_and_ligand": {"Ir(MeCp)(chd)*": [{"step": "Ir(MeCp)(chd)* → Ir(chd)* + (MeCp)*", "note": "Its top isn't a converged saddle, but is held where a learned potential's was.", "rev-vdW-DF2": [-2.94, 0.32, 9.7, 10.1, 10.4], "r²SCAN+rVV10": [-3.18, 0.25, 10.5, 10.8, 11.0], "optB88-vdW": [-2.81, 0.43, 8.5, 9.1, 9.6], "RPBE": [-2.25, 1.01, 2.3, 4.0, 5.2], "log10_prefactor": 12.9}, {"step": "Ir(MeCp)(chd)* → Ir(cyclo[CH2CHCHCHCHCH])(MeCp)* + H*", "values": "as above"}, {"step": "Ir(MeCp)(chd)* → Ir(cyclo[C(CH2)CHCHCHCH])(chd)* + H*", "rev-vdW-DF2": [-2.82, 0.6, 7.7, 8.8, 9.5], "r²SCAN+rVV10": [-3.1, 0.62, 7.5, 8.6, 9.3], "optB88-vdW": [-2.63, 0.71, 6.6, 7.8, 8.7], "RPBE": [-1.71, 0.58, 8.0, 9.0, 9.7], "bonds_at_the_saddle": "C–H 1.44 Å", "log10_prefactor": 14.1}, {"step": "Ir(MeCp)(chd)* → Ir(MeCp)(chd)(g)", "rev-vdW-DF2": [1.18, 1.18, 5.9, 8.1, 9.6], "r²SCAN+rVV10": [1.57, 1.57, 1.8, 4.6, 6.6], "optB88-vdW": [1.26, 1.26, 5.0, 7.3, 8.9], "RPBE": [-0.53, 0.0, 13.0, 13.1, 13.1], "log10_prefactor": 18.5}], "chd*": [{"step": "chd* → cyclo[CH2CHCHCHCHCH]* + H*", "values": "as above"}, {"step": "chd* → chd(g)", "rev-vdW-DF2": [2.53, 2.53, -7.9, -3.2, 0.0], "r²SCAN+rVV10": [2.96, 2.96, -12.5, -7.0, -3.3], "optB88-vdW": [2.38, 2.38, -6.3, -1.9, 1.1], "RPBE": [0.81, 0.81, 10.5, 11.9, 12.9], "log10_prefactor": 19.0}], "(MeCp)*": [{"step": "(MeCp)* → cyclo[C(CH2)CHCHCHCH]* + H*", "rev-vdW-DF2": [-0.49, 0.51, 9.1, 9.9, 10.4], "r²SCAN+rVV10": [-0.62, 0.43, 9.9, 10.5, 11.0], "optB88-vdW": [-0.43, 0.61, 8.0, 9.0, 9.6], "RPBE": [-0.32, 0.66, 7.5, 8.5, 9.3], "bonds_at_the_saddle": "C–H 1.38 Å", "log10_prefactor": 14.3}]}, "the_precursor_alone": {"about": "One dose and purge of the precursor on the clean face at 400 °C, in rev-vdW-DF2's simulation.", "gases_given_off_less_taken_up_per_nm2": {"H2(g)": 6.2, "Ir(MeCp)(chd)(g)": -1.7, "C6H6(g)": 0.55}, "left_on_each_nm2": {"CCHCHCHC*": 2.6, "CCHCHC*": 0.82, "C*": 0.56}, "one_of_its_routes": "Ir(MeCp)(chd)(g) → Ir(s) + C6H6(g) + CCHCHCHC* + 3 H2(g) + C*", "steps": [{"step": "Ir(MeCp)(chd)(g) → Ir(MeCp)(chd)*", "values": "as above"}, {"step": "Ir(MeCp)(chd)* → Ir(chd)* + (MeCp)*", "values": "as above"}, {"step": "Ir(chd)* → Ir(cyclo[CH2CHCHCHCHCH])* + H*", "rev-vdW-DF2": [-0.08, 0.57, 8.1, 8.8, 9.4], "r²SCAN+rVV10": [-0.14, 0.59, 7.8, 8.7, 9.2], "optB88-vdW": [-0.04, 0.58, 8.0, 8.8, 9.3], "RPBE": [0.04, 0.87, 4.9, 6.2, 7.2], "bonds_at_the_saddle": "C–H 1.53 Å", "log10_prefactor": 13.9}, {"step": "Ir(cyclo[CH2CHCHCHCHCH])* → Ir* + cyclo[CH2CHCHCHCHCH]*", "rev-vdW-DF2": [0.1, 0.68, 4.5, 5.6, 6.4], "r²SCAN+rVV10": [0.0, 0.62, 5.2, 6.2, 6.9], "optB88-vdW": [0.19, 0.78, 3.5, 4.8, 5.7], "RPBE": [0.91, 1.55, -4.7, -2.0, -0.1], "bonds_at_the_saddle": "Ir–C 2.31 Å", "log10_prefactor": 11.6}, {"step": "cyclo[CH2CHCHCHCHCH]* → C6H6* + H*", "values": "as above"}, {"step": "(MeCp)* → cyclo[C(CH2)CHCHCHCH]* + H*", "values": "as above"}, {"step": "cyclo[C(CH2)CHCHCHCH]* → cyclo[C(CH)CHCHCHCH]* + H*", "rev-vdW-DF2": [0.59, 1.1, 2.6, 4.4, 5.7], "r²SCAN+rVV10": [0.54, 1.11, 2.6, 4.4, 5.7], "optB88-vdW": [0.68, 1.21, 1.4, 3.4, 4.9], "RPBE": [0.67, 1.19, 1.7, 3.7, 5.1], "bonds_at_the_saddle": "C–H 1.51 Å", "log10_prefactor": 14.1}, {"step": "C6H6* → C6H6(g)", "values": "as above"}, {"step": "cyclo[C(CH)CHCHCHCH]* → cyclo[C(C)CHCHCHCH]* + H*", "rev-vdW-DF2": [0.02, 0.63, 7.7, 8.7, 9.4], "r²SCAN+rVV10": [-0.04, 0.61, 8.0, 8.9, 9.6], "optB88-vdW": [0.08, 0.71, 6.9, 8.0, 8.8], "RPBE": [0.07, 0.69, 7.1, 8.2, 9.0], "bonds_at_the_saddle": "C–H 1.49 Å", "log10_prefactor": 14.3}, {"step": "cyclo[C(C)CHCHCHCH]* → cyclo[C(C)CCHCHCH]* + H*", "rev-vdW-DF2": [0.34, 0.98, 4.6, 6.3, 7.4], "r²SCAN+rVV10": [0.34, 1.02, 4.2, 5.9, 7.1], "optB88-vdW": [0.28, 0.96, 4.9, 6.5, 7.6], "RPBE": [0.17, 0.84, 6.1, 7.5, 8.5], "bonds_at_the_saddle": "C–H 1.47 Å", "log10_prefactor": 14.9}, {"step": "cyclo[C(C)CCHCHCH]* → CCHCHCHCC*", "rev-vdW-DF2": [-0.29, 0.95, 4.1, 5.8, 7.0], "r²SCAN+rVV10": [-0.3, 1.03, 3.2, 5.1, 6.4], "optB88-vdW": [-0.37, 0.93, 4.3, 6.0, 7.2], "RPBE": [-0.51, 0.8, 5.7, 7.1, 8.2], "bonds_at_the_saddle": "C–C 1.96 Å", "log10_prefactor": 14.2}, {"step": "CCHCHCHCC* → CCHCHCHC* + C*", "values": "as above"}, {"step": "2 H* → H2*", "times": "3", "rev-vdW-DF2": [0.96, 1.01, 4.0, 6.0, 7.3], "r²SCAN+rVV10": [1.18, 1.19, 2.2, 4.4, 6.0], "optB88-vdW": [0.88, 0.95, 4.7, 6.5, 7.8], "RPBE": [0.77, 0.93, 4.9, 6.7, 7.9], "bonds_at_the_saddle": "H–H 0.76 Å", "log10_prefactor": 14.9}, {"step": "H2* → H2(g)", "times": "3", "rev-vdW-DF2": [0.05, 0.05, 11.1, 11.0, 11.0], "r²SCAN+rVV10": [0.06, 0.06, 11.0, 10.9, 10.9], "optB88-vdW": [0.06, 0.06, 11.0, 10.9, 10.9], "RPBE": [-0.02, 0.0, 11.8, 11.6, 11.5], "log10_prefactor": 11.4}, {"step": "Ir* → Ir(s)", "values": "as above"}]}, "by_thermodynamics": {"about": "Each reactant's most favourable overall reaction by itself or with the film, whatever its rate, among the calculated solids and this network's gases, by rev-vdW-DF2's free energy at 300 °C.", "Ir(MeCp)(chd)": {"reaction": "Ir(MeCp)(chd)(g) → Ir(s) + 33/4 C(s) + 15/4 CH4(g)", "electronic energy, and free energy at 200, 300 and 400 °C with each gas at 1 bar, in eV": {"rev-vdW-DF2": [-5.45, -7.22, -7.55, -7.87], "r²SCAN+rVV10": [-5.63, -7.41, -7.73, -8.05], "optB88-vdW": [-5.64, -7.41, -7.74, -8.06], "RPBE": [-4.45, -6.23, -6.56, -6.87]}, "agreement": "The functionals agree on the sign at 300 °C, where they differ by up to 1.18 eV, or 16% of its mean size."}, "chd": {"reaction": "chd(g) → 4 C(s) + 2 CH4(g)", "electronic energy, and free energy at 200, 300 and 400 °C with each gas at 1 bar, in eV": {"rev-vdW-DF2": [-2.61, -3.19, -3.29, -3.38], "r²SCAN+rVV10": [-2.76, -3.33, -3.44, -3.53], "optB88-vdW": [-2.65, -3.22, -3.32, -3.42], "RPBE": [-2.14, -2.71, -2.81, -2.91]}, "agreement": "The functionals agree on the sign at 300 °C, where they differ by up to 0.63 eV, or 20% of its mean size."}}, "decomposition_in_the_gas": {"method": "Single points in Gaussian bases in our DFT code, on PBE0-D3(BJ) structures, for the single steps that a search with the learned potential OrbMol-v2 found likeliest. Saddles have transition-state theory's rates, and bonds that break without one a ceiling, from rejoining at every collision. The rates are for 10 Pa of the vapour in 100 Pa of N2, and are forward ones alone, so less is lost where the products rejoin. Surfaces, chains and routes of several steps aren't counted, and can be far faster. Against 5 measured rates of silanes' and aluminium alkyls' eliminations at high pressure, the rates were off by a mean factor of 18.1 in ωB97M-V, 19.8 in PBE0-D3(BJ) and 86.0 in r²SCAN-D4. As free-energy barriers, in ωB97M-V, 8 differences between them of over 0.2 eV (0.68 on average) were 29% off, and 100% had the right sign. So ωB97M-V missed our pass mark (tenfold, with differences under 50% off and 85% right in sign). No transition metal's rate was checked, nor the slowing at low pressure. These rates aren't in the simulation.", "Ir(MeCp)(chd)": {"fastest_at_400_°C": "Ir(MeCp)(chd) → IrH(chd) + cyclo[C(CH2)CHCHCHCH]", "doubts": ["A cyclic diene can pass its hydrogens to the metal and on to another ligand, or lose them as H2, in several steps, which the total lacks."], "log10 of a ceiling on the calculated channels' forward rate per second at 200, 300 and 400 °C": {"ωB97M-V": [-22.2, -14.9, -9.7], "PBE0-D3(BJ)": [-22.1, -14.8, -9.7], "r²SCAN-D4": [-19.7, -12.8, -7.9], "ωB97M(2)": [-24.3, -16.7, -11.3], "CCSD(T)": [-21.0, -13.8, -8.8]}}, "chd": {"fastest_at_400_°C": "chd → cyclo[CH2CHCHCHCHCH] + H", "doubts": ["A molecule with a ring or a multiple bond often falls apart fastest by a shift of hydrogen, a retro-ene step or its ring's opening, which the total lacks."], "log10 of a ceiling on the calculated channels' forward rate per second at 200, 300 and 400 °C": {"ωB97M-V": [-17.9, -11.9, -7.6], "PBE0-D3(BJ)": [-15.8, -10.2, -6.2], "r²SCAN-D4": [-14.8, -9.3, -5.4], "ωB97M(2)": [-18.4, -12.3, -7.9], "CCSD(T)": [-18.5, -12.3, -8.0]}}}}, "simulated_growth": {"about": "Simulated every 25 °C. Growth is the metal's atoms a nm² in the last cycle, and counts from 0.15. It's unlimited, as in chemical vapour deposition, if it's over 30 or if a dose of the precursor by itself still deposits over a quarter as much after 200 to 1,900 s of it, on the shared steps, which lack any traps or routes that this cycle's add. That deposit may then still be changing, by tenfold or more. What one reactant deposits otherwise is named at about that share, and etching is a net loss of the metal. Such rates assume an endless supply of gas. Self-limited growth needn't be saturated, since the cycle may clear the residues that stop a reactant by itself. A window is where growth is self-limited, the metal's share of the deposit is within 9 at.% of the film's, the precursor doesn't go on depositing with its residues, and no foreign solid is named. One is named only if it's favoured at the end of every dose (in unlimited growth, of the precursor's), among the elements and the incomplete set of compounds, nearly all binary, that were calculated. The face also has to hold over one atom a nm² of each of its foreign elements, even if only in whole ligands, so a solid may be favoured within a window too. Of several, the one that gains most for each of its atoms is named, though another may be more stable. Where the cycles swing, and no solid passes that test in all of them, one that passes it in over half of them is named. Wherever growth passed those tests as self-limited, up to five cycles were also run with the precursor's dose 100 times as long, and likewise with that of any co-reactant with Al or Zn. The precursor's part of a deposit is its metal, and that co-reactant's is all the rest. Unless that part was then under 4.5 atoms a nm², or under 7.5 times the usual growth, whole runs followed with the dose 10 and 100 times as long, and one that swings gives its mean. A rise from one length to the next is steep if each usual dose's length adds over 0.15 atoms a nm², and over a quarter of the usual growth. Growth doesn't count as self-limited where that part passes 45 atoms a nm² (80 for the precursor on a metal, with a co-reactant of Si or B, or with one of Al or Zn where the precursor alone deposits under 0.15) with or after a steep rise, even if it then levels off. Where the hundredfold dose gave under 45, but over 13.5 and over 22.5 times the usual growth, a dose 1,000 times as long was run too, which counts only if its own rise is steep. All those runs start from the clean face, which a longer dose can poison sooner, so a rise can be missed. The amounts are given up to 400 °C, and not for the further runs. All four functionals put every checked deposition from a halide, a carbonyl or RuO4 too far uphill, by about half of its enthalpy's mean size, so a lack of growth, or etching, may be false even where they agree.", "doubt": "The precursor's carbon has no sink in the model's main runs, so any that stays shuts the face, and limits the growth by assumption. A lack of deposition by the precursor alone, or a window's upper end, is therefore no sign that it's stable. In the other limit, if its carbon can also become graphite with no barrier, which may be too easy, the precursor alone first goes on depositing at 425 °C in rev-vdW-DF2. Only bare C atoms and chains become graphite, so any other fragments can jam the face, and delay that by over 100 K.", "rev-vdW-DF2": {"outcomes": {"50 to 650 °C": "no growth of Ir, with solid C favoured"}, "°C": [100, 150, 200, 250, 300, 350, 400], "Ir in a cycle": [0, 0, 0, 0, 0, 0, 0], "Ir from the precursor alone, with no sink for its carbon": [0, 0, 0, 0, 0, 0, 0], "Ir from the precursor alone, if its residues can form solids, and its carbon graphite, with no barrier": [0, 0, 0, 0, 0, 0, 0], "still_changing_in_the_last_cycle": "50 °C", "where_the_layer_swings_from_cycle_to_cycle_so_that_the_last_ones'_mean_is_given": "600 to 650 °C", "C left in broken ligands by its first dose": [15, 14, 15, 15, 17, 18, 17], "at_400_°C_where_the_cycles_give_no_growth": {"left_on_each_nm2": {"CCHCHCHC*": 2.9, "CCHCHC*": 1.1}, "most_limiting_step": "Ir(MeCp)(chd)* → Ir(cyclo[C(CH2)CHCHCHCH])(chd)* + H*, in the dose and purge of Ir(MeCp)(chd). Its barrier on the bare face is 0.60 eV. Made ten times faster both ways, it raises the growth a few cycles later from 0.00014 to 0.0014, the most of 14 tried that pile up no residue. Over the last 20 of 200 more cycles the mean growth is 0.0014 with that haste, and 0.00014 without."}}, "r²SCAN+rVV10": {"outcomes": {"50 °C": "no growth of Ir", "75 °C": "no growth of Ir, with solid C favoured", "100 °C": "self-limited growth, with solid C favoured", "125 to 650 °C": "no growth of Ir, with solid C favoured"}, "°C": [100, 150, 200, 250, 300, 350, 400], "Ir in a cycle": [0.75, 0, 0, 0, 0, 0, 0], "Ir from the precursor alone, with no sink for its carbon": [0, 0, 0, 0, 0, 0, 0], "Ir from the precursor alone, if its residues can form solids, and its carbon graphite, with no barrier": [0, 0, 0, 0, 0, 0, 0], "still_changing_in_the_last_cycle": "175 °C", "earlier_cycles_that_did_grow_where_the_last_doesn't,_if_ten_or_more": {"75 °C": 13, "125 °C": 19}, "where_the_layer_swings_from_cycle_to_cycle_so_that_the_last_ones'_mean_is_given": "600 to 650 °C", "C left in broken ligands by its first dose": [15, 16, 16, 16, 18, 19, 19], "at_75_°C_where_the_cycles_give_no_growth": {"left_on_each_nm2": {"H*": 7.4, "cyclo[C(CH2)CHCHCHCH]*": 2.5}, "most_limiting_step": "(MeCp)* + H* → MeCpH*, in the dose and purge of chd. Its barrier on the bare face is 0.98 eV. Made ten times faster both ways, it raises the growth a few cycles later from 0.088 to 0.39, the most of 13 tried that pile up no residue. Over the last 20 of 200 more cycles the mean growth is 0.39 with that haste, and 0.088 without."}}, "optB88-vdW": {"outcomes": {"50 to 650 °C": "no growth of Ir, with solid C favoured"}, "°C": [100, 150, 200, 250, 300, 350, 400], "Ir in a cycle": [0, 0, 0, 0, 0, 0, 0], "Ir from the precursor alone, with no sink for its carbon": [0.018, 0, 0, 0, 0, 0, 0], "Ir from the precursor alone, if its residues can form solids, and its carbon graphite, with no barrier": [0.025, 0, 0, 0, 0, 0, 1.5], "where_the_layer_swings_from_cycle_to_cycle_so_that_the_last_ones'_mean_is_given": "450 and 600 to 625 °C", "C left in broken ligands by its first dose": [13, 16, 16, 17, 18, 19, 18], "at_400_°C_where_the_cycles_give_no_growth": {"left_on_each_nm2": {"CCHCHCHC*": 3.3, "CCHCHC*": 0.68}, "most_limiting_step": "Ir(MeCp)(chd)* → Ir(cyclo[CH2CHCHCHCHCH])(MeCp)* + H*, in the dose and purge of Ir(MeCp)(chd). Its barrier on the bare face is 0.49 eV. Made ten times faster both ways, it raises the growth a few cycles later from 0.0018 to 0.015, the most of 17 tried that pile up no residue. Over the last 20 of 200 more cycles the mean growth is 0.017 with that haste, and 0.0018 without."}}, "RPBE": {"outcomes": {"50 to 575 °C": "no growth of Ir", "600 to 650 °C": "no growth of Ir, with solid C favoured"}, "°C": [100, 150, 200, 250, 300, 350, 400], "Ir in a cycle": [0, 0, 0, 0, 0, 0, 0], "Ir from the precursor alone, with no sink for its carbon": [0, 0, 0, 0, 0, 0, 0], "Ir from the precursor alone, if its residues can form solids, and its carbon graphite, with no barrier": [0, 0, 0, 0, 0, 0, 0], "C left in broken ligands by its first dose": [0, 0, 0, 0, 0, 0, 0], "at_400_°C_where_the_cycles_give_no_growth": {"left_on_each_nm2": {"C*": 0.062}, "most_limiting_step": "Ir(MeCp)(chd)(g) → Ir(MeCp)(chd)*, in the dose and purge of Ir(MeCp)(chd). Its barrier on the bare face is 0.53 eV. Made ten times faster both ways, it raises the growth a few cycles later from 2.9e-05 to 5.3e-05, the most of 24 tried that pile up no residue. Over the last 20 of 200 more cycles the mean growth is 4.9e-05 with that haste, and 2.7e-05 without."}}, "rev-vdW-DF2, if every adsorbate crowds every other": {"50 to 325 °C": "no growth of Ir, with solid C favoured", "350 °C": "no growth of Ir", "375 to 650 °C": "no growth of Ir, with solid C favoured"}}, "one_simulated_cycle": {"about": "Cycle 100 of rev-vdW-DF2's simulation at 400 °C, on each nm². Only the largest amounts are given.", "doses": [{"dose": "Ir(MeCp)(chd)", "gases_given_off_less_taken_up": {}, "left_after_its_purge": {"CCHCHCHC*": 2.9, "CCHCHC*": 1.1}}, {"dose": "chd", "gases_given_off_less_taken_up": {"H2(g)": 0.0063, "chd(g)": -0.0062, "C6H6(g)": 0.0062}, "left_after_its_purge": {"CCHCHCHC*": 2.9, "CCHCHC*": 1.1}}]}, "simulated_window_up_to_400_°C": {"rev-vdW-DF2": "none", "r²SCAN+rVV10": "none", "optB88-vdW": "none", "RPBE": "none", "agreement": "No functional has one.", "rev-vdW-DF2, if every adsorbate crowds every other": "none", "self-limited growth, without the window's other conditions": {"rev-vdW-DF2": "none", "r²SCAN+rVV10": "100 °C", "optB88-vdW": "none", "RPBE": "none"}}}